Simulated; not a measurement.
{"formula": "In3AlP4", "space_group": "P-43m", "property": "point defect", "of": {"defect": "P vacancy"}, "method": {"name": "DD-RSH-CAM supercell at one k-point, with the atoms held where r²SCAN left them after a search in PBEsol, and corrected for its size", "program": "VASP 6.6.1, with our DFT code for the band gap and the permittivities, and pydefect 0.10.1 for the correction", "known_error": "Seven anion vacancies' levels were 0.2 eV from measured ones on average."}, "notes": ["The remaining notes are on the crystal's structure and ground state.", "The gap in r²SCAN is typically 20 to 30% too narrow, by our tests."], "structure": {"cell": {"a": 5.793}, "sites": [["In", "3c", 0, 0.5, 0.5], ["Al", "1a", 0, 0, 0], ["P", "4e", 0.2386, 0.2386, 0.2386]], "relaxed_in": "r²SCAN", "starting_structure": "a calculated one from the Alexandria database"}, "values": {"host_band_gap_eV": 2.08, "stable_charges": [3, 1, -1], "further_charges_may_be_stable": true, "transition_levels": [{"charges": "+3/+1", "above_valence_band_eV": 0.32, "below_conduction_band_eV": 1.76}, {"charges": "+1/-1", "above_valence_band_eV": 1.37, "below_conduction_band_eV": 0.7}]}, "ground_state": {"method": "r²SCAN", "program": "our DFT code", "energy_above_hull_meV_per_atom": 9, "magnetic_order": "none"}, "notes_on_the_results": {"notes": ["Charges from +3 to −3 were calculated, in a supercell of 48 atoms whose images lie 10.0 Å apart. There, at one mean-value k-point, away from Γ, VASP relaxed 19 defect structures with PBEsol, and then, with r²SCAN, the best at each charge that the defect held. A relaxation stops, often at its first step in the second functional, once it is predicted to gain under 4 meV more in the first or 8 meV in the second, and that gain is counted. One that runs out of steps may have up to 50 meV left. The size correction (after Kumagai and Oba) uses a static permittivity of 11.7.", "VASP then ran DD-RSH-CAM on seven of the defect's structures and on the perfect cell, with the atoms held. Those are the states that were stable in r²SCAN or might become so, and the hybrid hasn't tested any other charge. The valence-band top is the perfect cell's highest level, moved by r²SCAN's step from its k-point to the true top, and the gap of 2.1 eV is DD-RSH-CAM's by our DFT code. DD-RSH-CAM's share of exact exchange falls from 100% at short range to 11% at long range, which is the inverse of the crystal's electronic permittivity, and is half way between at 0.4 Å.", "As the Fermi level rises through the gap, the defect's charge goes from +3 to +1, then −1. (+3/+1) lies 0.32 eV above the valence-band top and 1.76 eV below the conduction-band bottom. It takes more than one electron at once (negative U), and there the charge +2 lies 0.18 eV higher. (+1/−1) lies 1.37 eV above the valence-band top and 0.70 eV below the conduction-band bottom. It takes more than one electron at once, but there the charge 0 lies 0.04 eV higher, so near that a negative U isn't shown.", "Counting from the valence-band top, the study from r²SCAN's energies, in HSE06's gap of 2.0 eV, has (+3/+1) at 0.22 eV; (+1/−1) at 1.24 eV. That puts (+3/+1) 1.78 eV and (+1/−1) 0.77 eV below HSE06's conduction-band bottom.", "At a charge of +3, its nearest Al (at first 2.39 Å away) moves about 0.6 Å outwards, and its 3 nearest In (at first 2.55 Å away) move about 0.5 Å outwards. At a charge of +1, its nearest Al (at first 2.39 Å away) moves about 0.55 Å outwards, and its 3 nearest In (at first 2.55 Å away) move about 0.25 Å inwards. At a charge of −1, its nearest Al (at first 2.39 Å away) moves about 0.05 Å inwards, and its 3 nearest In (at first 2.55 Å away) move by 0.3 to 0.6 Å inwards."]}, "run_times": {"this_property": ["Our DFT code, r²SCAN DFPT permittivity and Born charges with their ground state (8 atoms, 5×5×5 k-mesh, further k-points of its own for the field's response): 28 s on 4 vCPUs (AMD EPYC).", "Our DFT code, RPA@r²SCAN dielectric matrix at one q-point with its ground state (8 atoms, 4 k-points, 811 empty bands, 150 eV screening cutoff): 12 s on 16 vCPUs (AMD EPYC).", "Our DFT code, DD-RSH-CAM single point (8 atoms, 54 k-points): 16 s on 16 vCPUs (AMD EPYC).", "Our DFT code, DD-RSH-CAM's screened stand-in single point with band energies (8 atoms, 54 k-points, bands at 1 k-point): 23 s on 16 vCPUs (AMD EPYC).", "Our DFT code, r²SCAN single point (8 atoms, 54 k-points): 5 s on 4 vCPUs (AMD EPYC).", "Our DFT code, HSE06 single point with band energies (8 atoms, 54 k-points, bands at 1 k-point): 16 s on 16 vCPUs (AMD EPYC).", "Our DFT code, r²SCAN single point with band energies (8 atoms, 5×5×5 k-mesh, bands at 4 k-points): 6 s on 4 vCPUs (AMD EPYC).", "Our DFT code, r²SCAN DFPT Γ-point phonons, permittivity and Born charges with their ground state (8 atoms, 5×5×5 k-mesh, further k-points of its own for the field's response): 20 s on 16 vCPUs (AMD EPYC).", "pydefect, finite-size charge corrections, 28 runs: 1 to 3 s each on 4 vCPUs (AMD EPYC), summing to 55 s.", "Its runs, timed or not, include those on the perfect crystal, and the semilocal search for the defect's structures."]}}